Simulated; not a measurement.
{"formula": "TaMnNi4", "space_group": "F-43m", "property": "magnetocrystalline anisotropy and orbital moments", "method": {"name": "r²SCAN with spin–orbit coupling, by second variation with a local stand-in for r²SCAN's exchange–correlation kernel in the spins' response", "program": "dft", "known_error": "We haven't tested its orbital moments against measurements."}, "notes": ["Orbital moments are means over a site's atoms, within atomic spheres, in second variation, and positive where parallel to the atom's spin.", "The finest k-mesh has 512 points, with 52 empty bands and a smearing of 0.1 eV.", "The remaining notes are on the crystal's structure and ground state.", "r²SCAN can give a metal moments that are too large, or that the real one lacks, and can choose the wrong order."], "values": {"anisotropy_constant_MJ_per_m3": null, "spin_magnetisation_T": 0.73, "orbital_moments_μB": {"spins along a": {"Ta": -0.023, "Mn": 0.005, "Ni": 0.02}}}, "structure": {"cell": {"a": 6.622}, "sites": [["Ta", "4a", 0, 0, 0], ["Mn", "4c", 0.25, 0.25, 0.25], ["Ni", "16e", 0.6246, 0.6246, 0.6246]], "relaxed_in": "r²SCAN", "starting_structure": "a calculated one from the Alexandria database"}, "ground_state": {"method": "r²SCAN", "program": "dft", "energy_above_hull_meV_per_atom": 61, "magnetic_order": "ferromagnetic"}, "notes_on_the_results": {"notes": ["Spin–orbit coupling is added to the collinear state by second variation. In r²SCAN the spin moments within atomic spheres are Ta −0.21, Mn 3.74, Ni 0.35 μB.", "The crystal and its order are cubic, so to second order in the coupling no direction is favoured. The fourth-order constant that is left isn't calculated. In a metal it is usually some hundredths of a MJ/m³, but can be much more where an atom has a large orbital moment."]}, "run_times": {"this_property": ["r²SCAN single point with force-theorem magnetic anisotropy (6 atoms, 8×8×8 k-mesh, spin-polarised): 38 s on 4 vCPUs (Intel Xeon)."]}}